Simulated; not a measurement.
{"material": "amorphous SiO₂/largely crystalline HfO₂ with an oxide layer of 75% Ti and 25% Tb", "family": "dipole layers between amorphous silica and largely crystalline hafnia", "design": {"dopant": "Tb", "codopant": "Ti", "share": 75}, "added_cations_1e14_per_cm2": {"Tb": 1.81, "Ti": 5.44}, "method": "Learned potentials made this structure. NEP89 quenched the two films, and PET-MAD relaxed them, and then, with every mass set to 25 u, melted the middle of the stack at 5000 K, held it at 3200 K for 4.5 ps, cooled it to 1400 K in 9 ps and then to 100 K, and relaxed it. r²SCAN in our DFT code at 500 eV (PAW, Γ point, dipole correction) then relaxed it for up to 12 steps, towards 0.12 eV/Å. Atoms tagged 0 stayed where the potentials put them, and those tagged 2 moved as one body. The undoped stacks' and crystalline oxides' values were calculated beforehand in our DFT code, with the same PAW files. A threshold shift is the vacuum step of a blank, which is the same stack with a layer of HfO₂, less this stack's. The learned potential is poor for open 4f shells, so it melted Y in place of Tb, and only the DFT relaxation tells the two apart. There Tb is trivalent, with its 4f electrons held in the core, so their levels are left out of the gap.", "check_against_measurements": "This method missed its check: for six elements, differences between mean shifts were 0.32 V off, where 0.25 was allowed and predicting no change gives 0.44. That supports a large change's direction, and not its size. The other quantities are unchecked. No measured shift was compared for Tb. Measured with Ti alone, in other stacks: about +0.25 V for 1 nm of its oxide (Maeng et al., Applied Physics Letters 96, 082905, 2010).", "limits": "There is no silicon channel, gate metal or fixed charge, and the layer was put at the interface by hand. The potentials have no explicit long-range electrostatics. PET-MAD's energies favour large dipoles more than r²SCAN's do, so it probably exaggerates differences between layers. The slab's free faces can set its gap. The melt's height is fixed by an assumed volume for each oxide, which the added thickness mostly repeats.", "note": "This is one small glass. Its step scatters from glass to glass by 0.6 to 1.2 V, depending on the layer, so only the mean of many is a prediction. A state's shares are as our DFT code divides it among the atoms, and another division would give other shares.", "caution": "Some of these results are doubtful; see the notes after them.", "zero_of_the_shifts": "The blank only adds HfO₂ to HfO₂, which should shift nothing, yet its vacuum step lies 0.26 ± 0.05 V from that of the stack with no layer, for an unknown cause. So the zero of these shifts is unsure by about that much, and those from the blank were mostly more negative than the measured ones. This layer's mean shift is negative from the blank and positive from the stack with no layer, so the calculation doesn't show which way it moves a threshold.", "threshold_shift_of_all_cells_V": {"mean": -0.127, "standard_error": 0.06, "cells": 128, "mean_from_the_stack_with_no_layer": 0.138}, "r2SCAN": {"vacuum_step_hafnia_less_silica_eV": -2.138, "slab_gap_eV": 2.993, "highest_filled_state_shares": {"O": 0.95, "Si": 0.03, "Hf": 0.0, "Ti": 0.0, "Tb": 0.01}, "lowest_empty_state_shares": {"O": 0.19, "Si": 0.0, "Hf": 0.03, "Ti": 0.78, "Tb": 0.0}, "threshold_shift_V": 0.75, "largest_force_left_eV_per_angstrom": 0.097, "dopants": {"Tb": {"effective_coordination_number": 5.84, "oxygen_bond_angstrom": 2.262, "share_of_its_oxygens_on_Si": 0.31, "share_of_its_oxygens_on_Hf": 0.77}, "Ti": {"effective_coordination_number": 4.28, "oxygen_bond_angstrom": 1.861, "share_of_its_oxygens_on_Si": 0.32, "share_of_its_oxygens_on_Hf": 0.55}}, "Si_O_Si_bridges": 42, "oxygens_on_one_Si": 12, "O_O_bonds": 0}, "structure_from_the_learned_potentials": {"cell_angstrom": [10.5, 10.5, 29.0], "elements": "O O O Si O O Si Si O O O O O O Si O O Si Si O O O Si O O Si Si Si Si O O O Si Si O O O O O O O O O Si O Si O O O O O O Si Si Si O Si O Si O Si O O Si O Si Si O O O O O O O Hf O O O Hf O O O Hf O O O O Hf Hf Hf O Hf Hf Hf O Hf Hf O Hf O Hf Hf O O O Hf Hf O O O O O Hf O O O Hf O O O Hf Hf O Hf O Hf Hf O O O O O O O O O Hf O O O O O O O Ti O O Ti O O O Ti O O Tb Ti O Ti O Ti O O O Tb O O O", "tags": "00101011101100111000011000001111010101111000110011001100011111110000110021212221121112122211212111211121221221111212221222212111111222112222121211111111111111111111111", "positions_angstrom": [[1.993, 1.491, 8.903], [4.124, 2.274, 7.506], [0.859, 8.272, 10.167], [9.264, 4.665, 5.982], [8.702, 8.885, 10.069], [5.684, 2.677, 5.475], [4.934, 9.085, 9.294], [3.71, 4.288, 11.038], [8.244, 0.906, 10.347], [8.797, 4.752, 7.537], [7.598, 8.536, 12.458], [0.716, 5.75, 9.737], [2.145, 7.383, 7.966], [10.11, 0.345, 8.659], [5.802, 6.156, 9.671], [10.156, 8.742, 12.703], [3.661, 3.339, 9.741], [0.971, 0.713, 7.896], [4.201, 2.12, 5.9], [4.209, 0.537, 5.538], [8.827, 8.846, 5.992], [8.236, 2.79, 12.299], [8.705, 10.292, 9.255], [0.707, 1.694, 6.613], [6.186, 9.282, 5.971], [2.077, 8.446, 6.734], [9.853, 7.606, 6.302], [4.667, 9.713, 6.359], [3.275, 10.224, 11.684], [5.46, 9.323, 14.592], [6.962, 6.848, 10.59], [6.596, 4.89, 8.936], [0.854, 7.152, 8.931], [8.916, 2.252, 10.927], [7.365, 2.613, 7.606], [4.495, 5.628, 10.493], [4.688, 10.034, 7.948], [2.462, 1.129, 11.606], [9.915, 4.805, 11.932], [1.185, 6.701, 12.193], [4.487, 3.72, 12.283], [10.065, 7.369, 7.928], [2.804, 2.816, 5.328], [7.881, 3.848, 8.523], [3.708, 9.546, 10.272], [8.79, 4.179, 12.963], [1.689, 9.894, 7.338], [1.978, 3.761, 7.604], [1.392, 4.972, 16.235], [5.152, 7.488, 8.864], [3.549, 8.567, 6.058], [7.71, 10.076, 7.995], [5.012, 7.789, 14.993], [0.816, 5.378, 11.337], [2.926, 2.761, 8.473], [8.186, 3.61, 5.309], [1.425, 3.113, 6.219], [6.208, 9.372, 10.272], [8.784, 8.501, 13.572], [9.026, 7.754, 17.797], [7.364, 8.393, 10.871], [10.475, 2.119, 11.281], [2.22, 9.13, 12.32], [0.945, 8.256, 11.815], [9.304, 6.249, 5.565], [7.235, 2.443, 5.983], [7.643, 9.903, 6.384], [7.726, 0.898, 5.693], [8.706, 3.383, 9.787], [2.096, 4.388, 11.468], [0.268, 4.088, 5.648], [0.856, 7.983, 5.75], [8.424, 4.812, 23.639], [9.723, 8.339, 20.072], [1.88, 3.059, 23.263], [9.633, 1.236, 20.036], [8.421, 1.312, 23.634], [0.408, 10.06, 21.877], [9.794, 8.309, 22.164], [4.418, 1.392, 19.984], [6.029, 0.845, 15.952], [0.406, 3.061, 21.875], [5.546, 4.672, 17.627], [8.877, 7.156, 14.45], [1.671, 3.06, 14.007], [3.131, 10.067, 21.679], [3.892, 8.242, 19.967], [1.88, 10.06, 23.265], [1.88, 6.558, 23.258], [7.131, 6.559, 23.266], [7.023, 9.896, 17.738], [3.074, 3.066, 19.506], [4.546, 8.312, 22.161], [3.116, 10.188, 19.586], [3.174, 8.312, 23.631], [8.351, 9.918, 19.473], [8.386, 6.72, 19.429], [7.15, 1.125, 19.593], [7.127, 3.059, 23.263], [1.524, 9.704, 18.53], [8.361, 2.872, 19.552], [0.347, 4.635, 18.038], [0.731, 1.311, 23.691], [4.356, 2.891, 17.852], [3.174, 4.809, 23.629], [9.794, 1.31, 22.163], [0.53, 1.231, 18.31], [5.983, 8.313, 23.691], [5.656, 3.059, 21.873], [4.445, 10.149, 18.107], [3.859, 4.813, 15.964], [6.586, 4.795, 15.97], [5.726, 1.258, 18.143], [3.133, 6.561, 21.675], [7.12, 8.327, 19.864], [5.659, 6.561, 21.876], [4.542, 1.309, 22.163], [0.733, 4.812, 23.689], [6.641, 6.045, 18.652], [8.382, 10.06, 21.68], [7.129, 10.06, 23.263], [9.792, 4.81, 22.164], [8.424, 8.31, 23.637], [2.48, 3.134, 15.767], [0.733, 8.307, 23.69], [2.876, 6.346, 19.64], [8.416, 5.485, 15.375], [0.595, 0.608, 13.659], [1.669, 4.732, 19.7], [3.057, 10.393, 15.044], [9.76, 2.859, 18.101], [8.381, 6.56, 21.681], [0.409, 6.559, 21.869], [5.982, 4.81, 23.688], [6.809, 3.225, 18.328], [9.328, 4.838, 19.881], [4.545, 4.81, 22.159], [5.98, 1.309, 23.69], [3.127, 3.055, 21.676], [3.173, 1.311, 23.639], [4.246, 4.79, 19.988], [8.378, 3.063, 21.679], [1.473, 6.83, 18.082], [5.66, 10.061, 21.87], [4.564, 0.622, 14.466], [9.236, 5.364, 17.182], [5.184, 6.661, 13.923], [6.908, 9.688, 15.85], [4.477, 0.176, 12.688], [6.13, 7.824, 16.249], [1.19, 1.268, 16.307], [1.221, 1.953, 12.596], [8.335, 9.641, 14.706], [1.777, 3.055, 17.842], [5.362, 4.539, 14.001], [1.257, 10.363, 15.149], [3.478, 7.647, 15.614], [2.755, 6.262, 16.524], [9.672, 10.256, 17.904], [0.139, 8.57, 17.712], [4.181, 2.398, 14.865], [9.47, 4.088, 14.447], [7.459, 5.004, 13.379], [5.577, 8.132, 18.384], [4.044, 6.328, 17.951], [0.601, 8.829, 15.987], [1.897, 1.394, 19.78]]}, "structure_after_r2SCAN": {"cell_angstrom": [10.5, 10.5, 29.0], "elements": "O O O Si O O Si Si O O O O O O Si O O Si Si O O O Si O O Si Si Si Si O O O Si Si O O O O O O O O O Si O Si O O O O O O Si Si Si O Si O Si O Si O O Si O Si Si O O O O O O O Hf O O O Hf O O O Hf O O O O Hf Hf Hf O Hf Hf Hf O Hf Hf O Hf O Hf Hf O O O Hf Hf O O O O O Hf O O O Hf O O O Hf Hf O Hf O Hf Hf O O O O O O O O O Hf O O O O O O O Ti O O Ti O O O Ti O O Tb Ti O Ti O Ti O O O Tb O O O", "tags": "00101011101100111000011000001111010101111000110011001100011111110000110021212221121112122211212111211121221221111212221222212111111222112222121211111111111111111111111", "positions_angstrom": [[1.993, 1.491, 8.903], [4.124, 2.274, 7.506], [0.936, 8.279, 10.143], [9.264, 4.665, 5.982], [8.76, 8.869, 10.027], [5.684, 2.677, 5.475], [5.005, 9.04, 9.234], [3.855, 4.293, 10.966], [8.271, 0.892, 10.364], [8.797, 4.752, 7.537], [7.744, 8.42, 12.402], [0.772, 5.748, 9.741], [2.145, 7.383, 7.966], [10.11, 0.345, 8.659], [5.855, 6.155, 9.588], [10.323, 8.735, 12.603], [3.726, 3.344, 9.691], [0.971, 0.713, 7.896], [4.201, 2.12, 5.9], [4.209, 0.537, 5.538], [8.827, 8.846, 5.992], [8.48, 2.711, 12.374], [8.713, 10.291, 9.245], [0.707, 1.694, 6.613], [6.186, 9.282, 5.971], [2.077, 8.446, 6.734], [9.853, 7.606, 6.302], [4.667, 9.713, 6.359], [3.418, 10.163, 11.584], [5.716, 9.23, 14.372], [7.037, 6.805, 10.506], [6.591, 4.868, 8.879], [0.854, 7.152, 8.931], [8.999, 2.23, 10.899], [7.365, 2.613, 7.606], [4.54, 5.676, 10.422], [4.688, 10.034, 7.948], [2.631, 1.073, 11.475], [10.143, 4.725, 11.944], [1.36, 6.69, 12.165], [4.73, 3.676, 12.117], [10.065, 7.369, 7.928], [2.804, 2.816, 5.328], [7.881, 3.848, 8.523], [3.752, 9.401, 10.205], [9.049, 4.118, 12.992], [1.689, 9.894, 7.338], [1.978, 3.761, 7.604], [1.671, 4.845, 16.028], [5.248, 7.474, 8.754], [3.549, 8.567, 6.058], [7.71, 10.076, 7.995], [5.304, 7.681, 14.743], [0.987, 5.364, 11.317], [2.926, 2.761, 8.473], [8.186, 3.61, 5.309], [1.425, 3.113, 6.219], [6.258, 9.313, 10.254], [8.98, 8.442, 13.453], [9.291, 7.762, 17.509], [7.438, 8.339, 10.82], [10.591, 2.088, 11.079], [2.374, 9.111, 12.314], [1.113, 8.234, 11.763], [9.304, 6.249, 5.565], [7.235, 2.443, 5.983], [7.643, 9.903, 6.384], [7.726, 0.898, 5.693], [8.65, 3.4, 9.835], [2.268, 4.394, 11.444], [0.268, 4.088, 5.648], [0.856, 7.983, 5.75], [8.889, 4.598, 23.331], [10.192, 8.117, 19.744], [2.345, 2.845, 22.955], [10.083, 1.047, 19.738], [8.887, 1.099, 23.326], [0.874, 9.846, 21.569], [10.26, 8.096, 21.856], [4.85, 1.185, 19.697], [6.316, 0.761, 15.734], [0.872, 2.848, 21.567], [5.863, 4.49, 17.503], [9.137, 7.133, 14.37], [1.858, 3.0, 13.799], [3.596, 9.853, 21.371], [4.304, 8.046, 19.674], [2.346, 9.846, 22.957], [2.346, 6.345, 22.95], [7.596, 6.346, 22.958], [7.374, 9.743, 17.483], [3.47, 2.862, 19.225], [5.012, 8.098, 21.853], [3.51, 9.984, 19.276], [3.64, 8.098, 23.323], [8.772, 9.686, 19.159], [8.829, 6.495, 19.077], [7.602, 0.916, 19.311], [7.592, 2.846, 22.955], [1.911, 9.54, 18.221], [8.772, 2.659, 19.272], [0.721, 4.46, 17.847], [1.197, 1.097, 23.383], [4.727, 2.694, 17.585], [3.64, 4.596, 23.321], [10.26, 1.096, 21.855], [0.931, 1.065, 18.027], [6.449, 8.1, 23.383], [6.122, 2.845, 21.565], [4.824, 9.969, 17.809], [4.132, 4.676, 15.702], [6.879, 4.694, 15.852], [6.118, 1.085, 17.908], [3.598, 6.348, 21.367], [7.559, 8.121, 19.596], [6.124, 6.348, 21.568], [5.007, 1.096, 21.855], [1.199, 4.599, 23.381], [7.022, 5.867, 18.444], [8.848, 9.847, 21.372], [7.595, 9.846, 22.955], [10.258, 4.597, 21.856], [8.89, 8.096, 23.329], [2.739, 3.005, 15.504], [1.199, 8.094, 23.382], [3.269, 6.175, 19.352], [8.667, 5.501, 15.357], [0.742, 0.586, 13.457], [2.097, 4.537, 19.437], [3.329, 10.287, 14.771], [10.134, 2.696, 17.797], [8.846, 6.346, 21.373], [0.874, 6.346, 21.561], [6.448, 4.596, 23.38], [7.167, 3.052, 18.148], [9.801, 4.618, 19.646], [5.011, 4.596, 21.851], [6.446, 1.096, 23.382], [3.593, 2.842, 21.368], [3.638, 1.098, 23.331], [4.686, 4.591, 19.657], [8.844, 2.85, 21.371], [1.838, 6.683, 17.86], [6.126, 9.847, 21.562], [4.84, 0.534, 14.238], [9.544, 5.356, 17.195], [5.401, 6.552, 13.666], [7.174, 9.608, 15.619], [4.706, 0.108, 12.47], [6.485, 7.674, 15.941], [1.515, 1.13, 16.013], [1.354, 1.918, 12.393], [8.613, 9.642, 14.532], [2.148, 2.88, 17.589], [5.667, 4.431, 13.842], [1.527, 10.237, 14.835], [3.798, 7.556, 15.424], [3.077, 6.118, 16.259], [10.07, 10.125, 17.591], [0.493, 8.432, 17.419], [4.441, 2.292, 14.633], [9.701, 4.062, 14.491], [7.756, 5.012, 13.332], [5.996, 7.944, 18.116], [4.408, 6.16, 17.67], [0.946, 8.68, 15.694], [2.324, 1.194, 19.492]]}, "notes_on_the_results": {"known_limit": "Where our DFT code holds a lanthanide's 4f shell in the core, it uses pslibrary's PAW files with an added f projector. That projector was set by agreement with VASP, so a repeat in VASP isn't wholly independent. "}, "run_times": ["melt and quench of 2 cells with the learned potential PET-MAD, 64 runs (167 atoms): 2,082 to 5,155 s each on 4 vCPUs (AMD EPYC, Intel Xeon).", "r²SCAN relaxation in our DFT code, 128 runs (167 atoms): 120 to 1,335 s each on 16 vCPUs (AMD EPYC, Intel Xeon).", "HSE06 single point in our DFT code, 4 runs (167 atoms): 457 to 1,070 s each on 16 vCPUs (AMD EPYC, Intel Xeon)."]}